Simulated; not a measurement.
{"formula": "Sr2CuSbS5", "space_group": "Cmc2_1", "property": "relaxed structure and formation energy", "method": {"name": "r²SCAN", "program": "dft", "known_error": "On compounds other than oxides and halides in our tests, it missed measured formation enthalpies by 0.06 eV per atom and volumes by 1.6% on average. Its competing phases and elements may have used any of our builds. Put on one zero, their energies agreed within 0.13 meV per atom in nine of ten, but about one magnetic run in fifty ended in another state."}, "notes": ["The values with spin–orbit coupling rest on a further run, with no atom moved. All the others leave it out.", "The hull is built from a list of measured and predicted phases of these elements, in the same method. Most of those were relaxed by a learned potential and then loosely by DFT, which in a few left the potential's cell as it was.", "In our tests the cohesive energies of 22 transition metals missed by 0.4 eV per atom on average, and a compound carries its elements' errors in proportion.", "A label such as Sr1 counts that element's sites, in the structure's order.", "Our list of phases has no other structure of this formula, so none was compared.", "r²SCAN puts Cu's and Ag's filled d levels too high, so such a compound's gap is typically 0.6 to 1.1 eV too narrow, and can close."], "caution": "Some of these results are doubtful; see the notes after them.", "structure": {"cell": {"a": 4.002, "b": 18.29, "c": 11.365}, "sites": [["Sr", "4a", 0, 0.1135, 0], ["Sr", "4a", 0, 0.1138, 0.408], ["Cu", "4a", 0, 0.4466, 0.143], ["Sb", "4a", 0, 0.2232, 0.7081], ["S", "4a", 0, 0.0825, 0.7072], ["S", "4a", 0, 0.279, 0.0551], ["S", "4a", 0, 0.2795, 0.3595], ["S", "4a", 0, 0.3594, 0.7054], ["S", "4a", 0, 0.4988, 0.9651]], "relaxed_in": "r²SCAN", "before_relaxation": {"source": "a calculated one from the Alexandria database", "space_group": "Cmc2_1", "cell": {"a": 4.006, "b": 18.578, "c": 11.375}, "sites": [["Sr", "4a", 0, 0.113, 0], ["Sr", "4a", 0, 0.1139, 0.4065], ["Cu", "4a", 0, 0.4445, 0.1411], ["Sb", "4a", 0, 0.2249, 0.7074], ["S", "4a", 0, 0.0847, 0.7098], ["S", "4a", 0, 0.2773, 0.0518], ["S", "4a", 0, 0.2774, 0.3618], ["S", "4a", 0, 0.3607, 0.7044], ["S", "4a", 0, 0.4983, 0.9649]]}}, "values": {"formation_energy_eV_per_atom": -1.184, "energy_above_hull_meV_per_atom": 88, "cohesive_energy_eV_per_atom": 3.94, "band_gap_eV": 0.14, "gap_is_direct": false, "least_direct_gap_eV": 0.25, "density_g_per_cm3": 4.16, "volume_Å3_per_atom": 23.11, "magnetic_order": "none", "formation_energy_with_spin_orbit_eV_per_atom": -1.181, "band_gap_with_spin_orbit_eV": 0.12, "least_direct_gap_with_spin_orbit_eV": 0.23, "dimensions_of_bonding": 3, "is_polar": true, "nearest_neighbours_Å": {"Cu–S": 2.2, "Sb–S": 2.49, "Sr–S": 2.93}, "neighbours": {"Sr1 and Sr2": "8 S at 2.93 to 3.45 Å", "Cu": "4 S (2 at 2.20, 1 at 2.24 and 1 at 3.22 Å) [CuS₃ trigonal plane; 1 more S at 3.62 Å]", "Sb": "6 S at 2.49 to 2.65 Å [SbS₆ octahedron, angles 82 to 99°]", "S1": "2 Cu at 2.20 Å (131° apart), 1 Sb at 2.57 Å and 2 Sr at 3.38 and 3.45 Å", "S2": "2 Sb at 2.65 Å (98° apart), 3 Sr (1 at 3.09 and 2 at 3.26 Å) and 1 Cu at 3.22 Å", "S3": "2 Sb at 2.64 Å (99° apart) and 3 Sr (1 at 3.08 and 2 at 3.22 Å)", "S4": "1 Sb at 2.49 Å and 4 Sr (2 at 3.09 and 2 at 3.11 Å)", "S5": "1 Cu at 2.24 Å and 4 Sr (2 at 2.93 and 2 at 2.94 Å)"}, "shortest_distances_of_other_pairs_Å": {"Sr–Cu": 3.52, "Cu–Sb": 3.77, "Sr–Sb": 3.88}, "lowest_mixture_of_other_formulas": [{"formula": "Sr6Sb6S17", "space_group": "P2_12_12_1", "share_of_atoms": 0.537, "formation_energy_eV_per_atom": -1.227, "structure_is_from": "the Materials Project"}, {"formula": "SrS", "space_group": "Fm-3m", "share_of_atoms": 0.222, "formation_energy_eV_per_atom": -2.464, "structure_is_from": "the Materials Project"}, {"formula": "CuS", "space_group": "R-3m", "share_of_atoms": 0.222, "formation_energy_eV_per_atom": -0.293, "structure_is_from": "our own calculations"}, {"formula": "S", "share_of_atoms": 0.018}], "energy_above_that_mixture_meV_per_atom": 88}, "notes_on_the_results": {"notes": ["DFT reaches this structure both by itself and after a learned potential has taken the relaxation's first steps. No distortion of lower symmetry was looked for, except any that an order of spins or orbitals brings, so the crystal may be unstable against one.", "With a gap as narrow as this crystal's, r²SCAN can put the wrong valley lowest, as it does in Ge.", "Through its 8 S, Sr1 shares faces with 2 Sr and 1 Sb, edges with 4 Sr and 2 Sb, and corners with 5 Sr, 5 Cu and 2 Sb. Through its 8 S, Sr2 shares faces with 2 Sr, 2 Cu and 1 Sb, edges with 4 Sr and 2 Sb, and corners with 5 Sr and 2 Sb. Through its 4 S, Cu shares faces with 2 Sr, edges with 2 Sb, and corners with 5 Sr and 2 Cu (Cu–S–Cu 131°). Through its 6 S, Sb shares faces with 2 Sr, edges with 4 Sr, 2 Cu and 2 Sb, and corners with 4 Sr.", "The formation energy is relative to fcc Sr (ferromagnetic in r²SCAN, unlike the real metal; the moments lower that metal by about 8 meV per Sr atom), fcc Cu, rhombohedral Sb and orthorhombic S₈.", "The CuS in the mixture lies 8 meV per atom below a measured form, which is in space group P6_3/mmc (COD 9009723).", "No lower state came from starting with parallel or opposed spins.", "The band gap is indirect, from Γ to a point near k = (0.29, 1, 0). The least direct gap lies at a point near k = (0.16, 0.11, 0). Here k is in the reciprocal axes of the conventional cell.", "Spin–orbit coupling changes the gap by at most a third, and on average narrows the direct gaps by under a third of the least one, so the bands are taken not to be inverted by it."]}, "run_times": {"relaxation_and_ground_state": ["The learned potential PET-MAD, first guess at the structure, which DFT may not use (18 atoms): 17 s on 4 vCPUs (AMD EPYC).", "r²SCAN single point, 8 runs (18 atoms): from 19 s (48 k-points, light settings) to 44 s (120 k-points) on 4 vCPUs (AMD EPYC), summing to 4.0 min.", "r²SCAN single point, 7 runs: from 13 s (18 atoms, 160 k-points) to 24 s (36 atoms, 24 k-points, spin-polarised, light settings) on 16 vCPUs (AMD EPYC), summing to 2.1 min.", "r²SCAN relaxation, 2 runs (18 atoms): 11 s (40 k-points, 5 steps) and 31 s (120 k-points, 8 steps) on 16 vCPUs (AMD EPYC).", "r²SCAN single point with band energies, 3 runs (18 atoms, 81 k-points): from 15 s (bands at 41 k-points) to 23 s (bands at 87 k-points) on 16 vCPUs (AMD EPYC), summing to 54 s.", "r²SCAN+SOC single point with band energies, 2 runs (18 atoms, 48 k-points): 34 s (bands at 14 k-points) and 39 s (with a search for the band edges over many further k-points) on 16 vCPUs (AMD EPYC).", "Together these used 97 vCPU-minutes."]}}